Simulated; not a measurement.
{"material": "amorphous LaAlO₃", "defect": "interstitial Ti", "method": "These results are calculated by density functional theory, in the hybrid HSE06 unless a key names another functional. The film is modelled by 6 periodic cells, with no surface, which were chosen from 8 for a low energy and a wide gap. First the learned potential PET-MAD-S 1.6 quenched them from the melt at about 60 K/ps, with springs to keep hot anions from pairing. r²SCAN then aged each by keeping whichever of over 100 local disturbances lowered it, and r²SCAN+rVV10 relaxed it to zero stress. Plain r²SCAN then relaxed its atoms once more. Each site is a random hollow of a cell. The film only relaxes about the defect, and isn't melted or annealed with it, so an impurity that was there during growth may be bonded otherwise. The search can move the defect by a bond or more, and to another place at each charge. Our plane-wave PAW DFT code relaxed each charge at fixed volume and spin, first in r²SCAN (500 eV) from distorted starts and from the neighbouring charges' structures, and then in HSE06 (450 eV) from the best of those, at the k-point (¼, ¼, ¼), with Γ too for the band edges. Spin–orbit coupling and zero-point motion are left out. Charged cells have Kumagai and Oba's correction, and vertical levels that of Gake et al., both in our own code, with the film's dielectric constants from perturbation theory in r²SCAN, at Γ in one to three of its cells.", "known_error": "In our tests, mostly on vacancies, H and main-group guests in oxides and nitrides, a site's thermodynamic level in HSE06 moved by 0.05 eV in VASP at the same structures (root mean square), by 0.2 in a cell four times as large, and by 0.2 with 60% more starts, which moved a mean of six sites by 0.1. Most hardly moved, and a few by 1 eV or more. Those starts moved HSE06's vertical levels by 0.4 eV, and formation energies in both HSE06 and r²SCAN by 0.2, apart from two sites in Si₃N₄. Where we compared them, HSE06's gaps of such cells lay from about 1.5 eV under measured ones (SiO₂ and AlN) to about 1 over (Nb₂O₅), so whether a level near an edge is in a real film's gap isn't settled.", "check_against_measurements": "In HSE06, eleven vertical levels in amorphous oxides were 0.9 eV from measured absorption, photoemission and detrapping energies (root mean square), which misses our bar of 0.6, though an absorption also has the attraction that these leave out. The error in a change was 1.2 eV, against 2.1 for predicting none. HSE06's thermodynamic levels in two silicate glasses failed against redox potentials in melts: under 80% of pairs were in order, and changes were worse than predicting none. A melt compensates each charge and these cells don't, and the errors follow the defect's charge, by about 1 eV for each unit.", "definitions": "A level is the Fermi level at which two relaxed charges are equal in energy, whatever barrier lies between them. A vertical level keeps the atoms of its first charge, and has no attraction between electron and hole. Each method's edges are its own highest filled and lowest empty levels of the same cell with nothing added. They can be tail states, and they and the film's own traps can lie on the miscoordinated atoms that a fast quench leaves. U is the level at which a charge gains an electron less that at which it loses one. It is given only at sites where every carrier is on or beside the defect, and the spin on the Ti changes in both steps with no bond between anions made or broken, so its mean needn't be the difference of the mean levels. A carrier counts as spread if under about half of it lies in a sphere of 15 atoms' volume. So small a cell can't hold a shallow, hydrogen-like state. A state with no unpaired electron is spin-restricted. Each method has its own state of each charge, which is the lowest that it found, except that one with a spread carrier has to be 0.7 eV lower to count, and one with a carrier trapped elsewhere 0.5 eV. Charges that weren't tried can be lower, as the film itself can trap further carriers. A bond is any contact within 0.45 Å of the covalent radii's sum that no third atom bridges at over 80°. Formation energies have the Fermi level at the method's own valence edge, and exchange atoms with ω-Ti. They leave out what the glass itself gained, where undoing the defect shows a gain. If the Ti held all the change, its formal valence would be the charge. An atom's spin or share is that in its Voronoi cell.", "charges_tried": ["+4", "+3", "+2", "+1", "0"], "site": "5 of 6", "place_angstrom": [9.72, 1.84, 10.37], "the_host_cells_atoms_by_number_of_bonds_in_r2scan": {"Al": {"4": 17, "5": 4}, "La": {"5": 2, "6": 3, "7": 13, "8": 3}, "O": {"3": 23, "4": 38, "5": 2}}, "structure_before_relaxing_made_from_the_r2scan_host": {"lattice_angstrom": [[12.096, -0.073, 0.108], [-0.079, 11.02, -0.047], [0.104, -0.046, 11.244]], "positions_angstrom": {"Al1": [0.77, 8.32, 5.55], "Al2": [2.89, 8.77, 4.11], "Al3": [4.6, 5.72, 1.09], "Al4": [5.71, 1.34, 2.55], "Al5": [9.34, 0.6, 2.74], "Al6": [5.94, 9.63, 8.11], "Al7": [11.64, 0.06, 6.78], "Al8": [9.26, 5.46, 4.61], "Al9": [7.1, 4.08, 8.03], "Al10": [11.42, 5.72, 6.35], "Al11": [1.93, 6.3, 7.54], "Al12": [6.08, 7.78, 10.46], "Al13": [5.08, 6.49, 6.6], "Al14": [11.59, 6.5, 3.32], "Al15": [3.02, 8.82, 7.15], "Al16": [7.51, 5.33, 10.33], "Al17": [8.92, 10.6, 7.87], "Al18": [7.37, 9.77, 1.69], "Al19": [12.08, 1.27, 9.54], "Al20": [9.85, -0.16, 10.96], "Al21": [2.77, 9.16, 10.23], "La22": [2.31, 1.0, 4.18], "La23": [10.64, 4.57, 9.66], "La24": [2.7, 2.01, 0.45], "La25": [9.86, 9.1, 4.39], "La26": [9.48, 7.28, 0.85], "La27": [8.74, 2.22, 5.39], "La28": [1.43, 6.04, 11.43], "La29": [11.6, 3.18, 2.11], "La30": [7.63, 3.83, 2.19], "La31": [2.76, 5.39, 3.71], "La32": [8.23, 7.25, 7.61], "La33": [3.66, 0.78, 8.26], "La34": [4.22, 4.38, 9.4], "La35": [6.47, 6.92, 3.92], "La36": [6.75, 1.45, 10.27], "La37": [4.19, 9.48, 1.5], "La38": [0.3, 10.07, 1.31], "La39": [5.9, 10.49, 5.09], "La40": [1.32, 3.11, 7.17], "La41": [5.02, 3.24, 5.57], "La42": [11.62, 8.39, 9.1], "O43": [11.49, 2.68, 8.63], "O44": [7.3, 10.29, 7.16], "O45": [4.6, 9.65, 7.0], "O46": [2.32, 9.49, 5.63], "O47": [11.35, 8.01, 2.48], "O48": [9.45, 2.34, 2.91], "O49": [8.75, 7.04, 5.16], "O50": [3.62, 3.14, 7.52], "O51": [7.16, 2.69, 7.01], "O52": [4.24, 8.27, 10.6], "O53": [6.11, 10.66, 2.53], "O54": [11.71, 9.58, 5.78], "O55": [2.76, 3.28, 4.66], "O56": [4.47, 2.16, 10.04], "O57": [4.62, 8.75, 3.91], "O58": [11.27, 0.91, 11.1], "O59": [-0.23, -0.1, 8.42], "O60": [3.54, 6.91, 1.84], "O61": [8.41, 5.06, 8.61], "O62": [12.29, 3.92, 11.41], "O63": [4.32, 0.97, 5.65], "O64": [11.53, 6.98, 5.07], "O65": [2.51, 9.65, 8.6], "O66": [7.77, 4.57, 4.43], "O67": [1.98, 5.44, 9.04], "O68": [6.65, 3.78, 9.73], "O69": [1.1, 1.65, 2.17], "O70": [12.77, 1.2, 6.09], "O71": [11.29, 6.51, 10.73], "O72": [5.56, -0.17, 9.3], "O73": [1.31, 8.35, 10.8], "O74": [10.83, -0.25, 2.89], "O75": [5.66, 6.04, -0.34], "O76": [2.19, 9.79, 2.88], "O77": [5.73, 5.24, 2.34], "O78": [1.04, 5.3, 6.37], "O79": [2.63, 10.62, 0.06], "O80": [8.4, 11.07, 4.15], "O81": [8.85, 0.26, 9.56], "O82": [6.43, 9.0, 0.47], "O83": [10.46, 9.27, 11.1], "O84": [8.1, 8.48, 2.64], "O85": [10.34, 4.51, 5.63], "O86": [10.87, 6.28, 7.9], "O87": [10.03, 5.63, 3.01], "O88": [1.72, 1.71, 9.43], "O89": [9.61, 9.0, 7.96], "O90": [6.29, 7.61, 6.07], "O91": [1.84, 7.41, 4.37], "O92": [8.64, 4.79, 0.24], "O93": [3.54, 7.05, 7.26], "O94": [5.81, 5.16, 7.52], "O95": [4.0, 1.18, 2.36], "O96": [3.38, 4.54, 0.5], "O97": [6.25, 8.08, 8.74], "O98": [9.91, 0.51, 6.69], "O99": [7.94, 7.06, 10.34], "O100": [1.18, 7.84, 7.22], "O101": [4.66, 5.67, 5.09], "O102": [8.62, 0.02, 1.17], "O103": [6.44, 2.14, 1.2], "O104": [12.73, 5.33, 2.68], "O105": [6.43, 2.05, 4.0], "Ti106": [9.72, 1.84, 10.37]}}, "gap_in_hse06_ev": 5.19, "gap_in_r2scan_ev": 4.09, "levels": [{"charges": "+4/+3", "above_valence_edge_in_hse06_ev": 3.09, "below_conduction_edge_in_hse06_ev": 2.11, "above_valence_edge_in_r2scan_ev": 2.52}, {"charges": "+3/+2", "above_valence_edge_in_hse06_ev": 4.33, "below_conduction_edge_in_hse06_ev": 0.86, "above_valence_edge_in_r2scan_ev": 3.54}, {"charges": "+2/+1", "above_valence_edge_in_hse06_ev": 4.19, "below_conduction_edge_in_hse06_ev": 1.0, "above_valence_edge_in_r2scan_ev": 3.36, "notes_on_hse06": ["Here neither charge is the lowest anywhere in the gap.", "Here a carrier lies mainly on the film's atoms beyond the defect's first neighbours at charge +1, in a trap that the film has anyway or that the defect made."]}, {"charges": "+1/0", "above_valence_edge_in_hse06_ev": 3.99, "below_conduction_edge_in_hse06_ev": 1.21, "above_valence_edge_in_r2scan_ev": 3.03, "notes_on_hse06": ["Here a carrier lies mainly on the film's atoms beyond the defect's first neighbours at charge +1 and 0, in a trap that the film has anyway or that the defect made."]}, {"charges": "+3/+1", "above_valence_edge_in_hse06_ev": 4.26, "below_conduction_edge_in_hse06_ev": 0.93, "above_valence_edge_in_r2scan_ev": 3.45, "notes_on_hse06": ["Here a carrier lies mainly on the film's atoms beyond the defect's first neighbours at charge +1, in a trap that the film has anyway or that the defect made."]}, {"charges": "+2/0", "above_valence_edge_in_hse06_ev": 4.09, "below_conduction_edge_in_hse06_ev": 1.1, "above_valence_edge_in_r2scan_ev": 3.2, "notes_on_hse06": ["Here a carrier lies mainly on the film's atoms beyond the defect's first neighbours at charge 0, in a trap that the film has anyway or that the defect made."]}, {"charges": "+3/0", "above_valence_edge_in_hse06_ev": 4.17, "below_conduction_edge_in_hse06_ev": 1.02, "above_valence_edge_in_r2scan_ev": 3.31, "notes_on_hse06": ["Here a carrier lies mainly on the film's atoms beyond the defect's first neighbours at charge 0, in a trap that the film has anyway or that the defect made."]}], "vertical_levels": [{"from_charge": "+4", "to_charge": "+3", "above_valence_edge_in_hse06_ev": 4.48, "below_conduction_edge_in_hse06_ev": 0.72}, {"from_charge": "+3", "to_charge": "+4", "above_valence_edge_in_hse06_ev": 1.58, "below_conduction_edge_in_hse06_ev": 3.62}, {"from_charge": "+2", "to_charge": "+3", "above_valence_edge_in_hse06_ev": 2.36, "below_conduction_edge_in_hse06_ev": 2.84}], "u_by_charge_in_hse06_ev": {"+3": 1.24}, "states_in_hse06": [{"charge": "+4", "unpaired_electrons": 0, "lowest_of_the_charges_tried_at_fermi_levels": "below 3.09 eV", "formation_energy_in_r2scan_ev": -11.04, "correction_included_in_hse06_ev": 2.1, "bonds_of_the_added_Ti": "O at 1.74, O at 1.80, O at 2.01, O at 2.02, O at 2.08 Å", "other_minima": [{"uncorrected_energy_over_this_in_hse06_ev": 0.1, "unpaired_electrons": 0}], "unpaired_electrons_tried_in_either_method": [0], "starts": {"HSE06": 2, "r²SCAN": 10}, "largest_force_ev_per_angstrom": 0.029, "relaxed_positions_of_atoms_that_moved_over_0.15_angstrom": {"Al2": [3.02, 8.71, 4.18], "Al3": [4.88, 5.73, 1.0], "Al5": [9.63, 0.48, 2.62], "Al6": [6.05, 9.74, 8.15], "Al9": [6.92, 4.03, 7.93], "Al10": [11.51, 5.84, 6.17], "Al12": [5.76, 8.05, 10.44], "Al16": [7.07, 5.34, 10.71], "Al19": [12.12, 1.04, 9.61], "Al20": [9.75, -0.37, 10.9], "Al21": [2.61, 9.25, 10.25], "La22": [2.27, 0.76, 4.32], "La23": [10.05, 4.7, 9.25], "La24": [2.59, 2.01, 0.65], "La25": [9.68, 9.23, 4.73], "La27": [8.41, 2.26, 5.65], "La28": [1.08, 6.05, 11.42], "La29": [12.17, 3.1, 3.47], "La30": [8.11, 3.56, 2.14], "La31": [2.88, 5.43, 3.53], "La32": [8.15, 7.09, 7.48], "La34": [4.07, 4.42, 9.44], "La37": [4.23, 9.7, 1.57], "La38": [0.38, 9.92, 1.38], "La39": [5.79, 10.63, 5.17], "La40": [1.1, 3.2, 7.52], "La41": [4.73, 3.18, 5.63], "La42": [11.52, 8.31, 8.95], "O43": [11.33, 2.65, 9.55], "O47": [11.75, 7.57, 1.89], "O48": [10.2, 2.11, 2.17], "O50": [3.32, 3.15, 7.56], "O51": [6.61, 2.51, 7.14], "O52": [4.09, 8.47, 10.73], "O54": [11.82, 9.73, 5.66], "O55": [2.43, 3.24, 4.21], "O56": [4.44, 2.27, 10.16], "O57": [4.73, 8.89, 3.99], "O58": [11.26, 0.63, 11.15], "O60": [4.53, 6.78, 2.31], "O61": [8.47, 4.6, 7.48], "O62": [12.44, 3.41, 12.08], "O63": [4.1, 0.97, 5.79], "O64": [11.58, 7.16, 4.92], "O66": [8.04, 4.27, 4.32], "O68": [6.84, 3.92, 9.7], "O69": [1.05, 1.31, 2.38], "O70": [12.59, 1.49, 6.05], "O71": [11.2, 6.27, 10.55], "O73": [1.21, 8.3, 10.68], "O74": [10.76, -0.79, 2.92], "O75": [5.43, 6.3, -0.64], "O76": [2.28, 9.65, 2.9], "O77": [6.64, 5.19, 1.22], "O79": [2.46, 10.68, 0.13], "O80": [8.62, 11.54, 4.05], "O82": [6.5, 8.84, 0.54], "O83": [10.33, 9.06, 10.91], "O84": [8.11, 8.53, 2.8], "O85": [10.69, 4.55, 5.28], "O86": [10.76, 6.32, 7.66], "O87": [9.97, 5.77, 2.91], "O89": [9.57, 8.95, 7.64], "O91": [1.98, 7.37, 4.43], "O92": [9.44, 3.68, 0.16], "O94": [5.6, 5.13, 7.59], "O96": [3.45, 4.75, 0.68], "O97": [6.51, 8.25, 8.9], "O99": [8.44, 6.23, 10.21], "O103": [6.56, 2.15, 1.3], "O104": [12.78, 5.24, 2.87], "O105": [6.24, 1.98, 4.18], "Ti106": [10.99, 2.58, 11.6]}}, {"charge": "+3", "unpaired_electrons": 1, "carriers": "on or beside the defect", "lowest_of_the_charges_tried_at_fermi_levels": "above 3.09 eV and below 4.17 eV", "formation_energy_in_r2scan_ev": -8.52, "correction_included_in_hse06_ev": 1.27, "bonds_of_the_added_Ti": "O at 1.83, O at 1.93, O at 2.06, O at 2.19, O at 2.21 Å", "atoms_with_most_spin": [{"atom": "Ti106", "spin": 0.87}], "other_minima": [{"uncorrected_energy_over_this_in_hse06_ev": 0.16, "unpaired_electrons": 1}], "unpaired_electrons_tried_in_either_method": [1], "starts": {"HSE06": 2, "r²SCAN": 13}, "largest_force_ev_per_angstrom": 0.035, "relaxed_positions_of_atoms_that_moved_over_0.15_angstrom": {"Al2": [3.02, 8.72, 4.18], "Al3": [4.87, 5.78, 0.99], "Al5": [9.6, 0.51, 2.65], "Al6": [6.07, 9.77, 8.14], "Al9": [6.9, 4.04, 7.9], "Al10": [11.5, 5.83, 6.18], "Al12": [5.76, 8.06, 10.43], "Al16": [7.07, 5.33, 10.7], "Al19": [12.11, 1.04, 9.59], "Al20": [9.75, -0.36, 10.9], "Al21": [2.59, 9.24, 10.25], "La22": [2.26, 0.78, 4.32], "La23": [10.03, 4.65, 9.28], "La24": [2.54, 2.02, 0.62], "La25": [9.67, 9.24, 4.73], "La27": [8.41, 2.27, 5.62], "La28": [1.07, 6.0, 11.43], "La29": [12.14, 3.12, 3.36], "La30": [8.1, 3.56, 2.1], "La31": [2.88, 5.44, 3.5], "La32": [8.16, 7.09, 7.48], "La34": [4.07, 4.42, 9.44], "La35": [6.43, 7.04, 3.83], "La36": [6.8, 1.6, 10.31], "La37": [4.21, 9.71, 1.57], "La38": [0.36, 9.93, 1.38], "La39": [5.81, 10.65, 5.15], "La40": [1.08, 3.2, 7.52], "La41": [4.71, 3.19, 5.62], "La42": [11.51, 8.29, 8.96], "O43": [11.36, 2.66, 9.37], "O44": [7.32, 10.42, 7.05], "O47": [11.71, 7.6, 1.91], "O48": [10.13, 2.17, 2.3], "O50": [3.33, 3.15, 7.57], "O51": [6.62, 2.52, 7.1], "O52": [4.1, 8.5, 10.72], "O54": [11.82, 9.72, 5.65], "O55": [2.48, 3.25, 4.2], "O56": [4.43, 2.28, 10.17], "O57": [4.73, 8.9, 4.0], "O58": [11.27, 0.61, 11.12], "O60": [4.53, 6.83, 2.29], "O61": [8.46, 4.62, 7.48], "O62": [12.52, 3.41, 12.11], "O63": [4.1, 0.97, 5.78], "O64": [11.58, 7.16, 4.93], "O66": [8.02, 4.28, 4.32], "O68": [6.75, 3.95, 9.67], "O69": [1.04, 1.29, 2.39], "O70": [12.62, 1.46, 6.08], "O71": [11.17, 6.22, 10.59], "O72": [5.66, -0.08, 9.38], "O73": [1.2, 8.29, 10.67], "O74": [10.75, -0.75, 2.93], "O75": [5.43, 6.32, -0.65], "O76": [2.27, 9.65, 2.9], "O77": [6.61, 5.22, 1.21], "O79": [2.43, 10.66, 0.14], "O80": [8.56, 11.46, 4.07], "O82": [6.51, 8.86, 0.53], "O83": [10.29, 9.06, 10.91], "O84": [8.1, 8.54, 2.79], "O85": [10.68, 4.55, 5.28], "O86": [10.75, 6.32, 7.67], "O87": [9.97, 5.76, 2.9], "O89": [9.57, 8.95, 7.63], "O91": [1.99, 7.37, 4.44], "O92": [9.16, 3.52, 0.02], "O94": [5.57, 5.13, 7.55], "O96": [3.44, 4.8, 0.68], "O97": [6.52, 8.28, 8.89], "O99": [8.42, 6.25, 10.2], "O104": [12.78, 5.3, 2.85], "O105": [6.23, 1.99, 4.17], "Ti106": [10.97, 2.61, 11.54]}}, {"charge": "+2", "unpaired_electrons": 2, "carriers": "on or beside the defect", "formation_energy_in_r2scan_ev": -4.98, "correction_included_in_hse06_ev": 0.69, "bonds_of_the_added_Ti": "O at 2.00, O at 2.10, O at 2.17, O at 2.30, O at 2.39 Å", "atoms_with_most_spin": [{"atom": "Ti106", "spin": 1.62}], "other_minima": [{"uncorrected_energy_over_this_in_hse06_ev": 0.32, "unpaired_electrons": 2}], "unpaired_electrons_tried_in_either_method": [0, 2], "starts": {"HSE06": 2, "r²SCAN": 18}, "largest_force_ev_per_angstrom": 0.024, "relaxed_positions_of_atoms_that_moved_over_0.15_angstrom": {"Al2": [3.01, 8.76, 4.2], "Al3": [4.93, 5.77, 0.98], "Al5": [9.52, 0.51, 2.72], "Al9": [6.93, 4.03, 7.89], "Al10": [11.5, 5.82, 6.19], "Al12": [5.8, 7.95, 10.43], "Al16": [7.32, 5.1, 10.82], "Al19": [12.05, 1.1, 9.61], "Al20": [9.74, -0.34, 10.94], "Al21": [2.62, 9.2, 10.25], "La22": [2.26, 0.86, 4.29], "La23": [10.07, 4.69, 9.27], "La24": [2.51, 2.01, 0.55], "La25": [9.67, 9.24, 4.77], "La27": [8.55, 2.33, 5.67], "La28": [1.1, 5.95, 11.41], "La29": [12.03, 3.17, 3.06], "La30": [7.91, 3.49, 2.25], "La31": [2.89, 5.45, 3.49], "La32": [8.15, 7.09, 7.53], "La35": [6.44, 7.04, 3.81], "La37": [4.19, 9.65, 1.56], "La39": [5.86, 10.67, 5.12], "La40": [1.1, 3.21, 7.51], "La41": [4.75, 3.21, 5.58], "La42": [11.53, 8.31, 9.0], "O43": [11.33, 2.69, 9.23], "O47": [11.64, 7.68, 1.95], "O48": [9.94, 2.2, 2.41], "O50": [3.37, 3.15, 7.56], "O51": [6.72, 2.51, 7.05], "O52": [4.12, 8.4, 10.71], "O55": [2.63, 3.27, 4.23], "O56": [4.39, 2.26, 10.13], "O57": [4.72, 8.92, 4.0], "O58": [11.18, 0.71, 11.14], "O60": [4.53, 6.85, 2.26], "O61": [8.49, 4.6, 7.48], "O62": [12.52, 3.49, 12.02], "O63": [4.16, 0.98, 5.72], "O64": [11.6, 7.15, 4.94], "O66": [7.96, 4.36, 4.4], "O68": [6.73, 3.89, 9.63], "O69": [1.03, 1.33, 2.34], "O70": [12.71, 1.38, 6.19], "O71": [11.19, 6.26, 10.61], "O73": [1.21, 8.26, 10.68], "O74": [10.75, -0.67, 3.0], "O75": [5.56, 6.21, -0.64], "O76": [2.24, 9.65, 2.91], "O77": [6.64, 5.24, 1.32], "O79": [2.44, 10.62, 0.13], "O80": [8.49, 11.42, 4.16], "O82": [6.52, 8.82, 0.51], "O83": [10.31, 9.09, 10.97], "O84": [8.09, 8.55, 2.8], "O85": [10.64, 4.54, 5.33], "O86": [10.77, 6.34, 7.68], "O89": [9.55, 8.95, 7.68], "O91": [2.02, 7.38, 4.48], "O92": [8.8, 3.92, 0.06], "O94": [5.61, 5.11, 7.5], "O96": [3.48, 4.79, 0.68], "O97": [6.48, 8.26, 8.87], "O99": [8.4, 6.3, 10.14], "O101": [4.71, 5.6, 4.97], "O104": [12.81, 5.37, 2.8], "O105": [6.23, 2.08, 4.01], "Ti106": [10.73, 2.73, 11.54]}}, {"charge": "+1", "unpaired_electrons": 3, "carriers": "some trapped elsewhere in the film", "formation_energy_in_r2scan_ev": -1.62, "correction_included_in_hse06_ev": 0.29, "bonds_of_the_added_Ti": "O at 1.99, O at 2.13, O at 2.14, O at 2.30 Å", "atoms_with_most_spin": [{"atom": "Ti106", "spin": 1.98}, {"atom": "La29", "spin": 0.26, "from_the_added_atom_angstrom": 3.1, "bonds": "O at 2.27, O at 2.39, O at 2.40, O at 2.44, O at 3.07 Å"}, {"atom": "La30", "spin": 0.17, "from_the_added_atom_angstrom": 3.3, "bonds": "O at 2.30, O at 2.37, O at 2.39, O at 2.40, O at 2.45, O at 3.00, O at 3.01 Å"}], "other_minima": [{"uncorrected_energy_over_this_in_hse06_ev": 0.43, "unpaired_electrons": 3}, {"uncorrected_energy_over_this_in_hse06_ev": 0.49, "unpaired_electrons": 3}], "unpaired_electrons_tried_in_either_method": [1, 3], "starts": {"HSE06": 3, "r²SCAN": 23}, "largest_force_ev_per_angstrom": 0.032, "relaxed_positions_of_atoms_that_moved_over_0.15_angstrom": {"Al3": [4.96, 5.67, 0.97], "Al5": [9.42, 0.38, 2.96], "Al6": [5.99, 9.78, 8.18], "Al9": [6.96, 4.08, 7.86], "Al10": [11.5, 5.85, 6.15], "Al12": [5.74, 7.96, 10.45], "Al16": [7.37, 5.14, 10.76], "Al21": [2.59, 9.25, 10.25], "La23": [10.11, 4.77, 9.14], "La24": [2.51, 2.09, 0.51], "La25": [9.7, 9.09, 4.83], "La27": [8.51, 2.19, 5.51], "La28": [1.12, 5.98, 11.39], "La29": [11.83, 3.12, 2.91], "La30": [8.14, 3.51, 2.15], "La31": [2.86, 5.41, 3.54], "La32": [8.09, 7.15, 7.56], "La35": [6.46, 6.9, 3.76], "La36": [6.74, 1.62, 10.24], "La37": [4.19, 9.76, 1.53], "La40": [1.15, 3.23, 7.43], "La41": [4.85, 3.2, 5.57], "O43": [11.34, 2.71, 9.11], "O44": [7.28, 10.45, 7.17], "O47": [11.67, 7.67, 1.93], "O48": [9.67, 2.07, 3.39], "O50": [3.41, 3.19, 7.52], "O51": [6.73, 2.55, 7.07], "O52": [4.06, 8.42, 10.73], "O55": [2.78, 3.26, 4.32], "O56": [4.41, 2.3, 10.1], "O57": [4.7, 8.9, 3.9], "O60": [4.55, 6.67, 2.3], "O61": [8.49, 4.74, 7.47], "O62": [12.56, 3.53, 11.89], "O64": [11.61, 7.16, 4.91], "O66": [7.86, 4.46, 4.3], "O68": [6.73, 3.93, 9.6], "O69": [1.03, 1.4, 2.32], "O70": [12.75, 1.36, 6.18], "O71": [11.21, 6.28, 10.57], "O73": [1.18, 8.32, 10.67], "O74": [10.77, -0.68, 3.08], "O75": [5.54, 6.23, -0.63], "O77": [6.7, 5.21, 1.26], "O79": [2.41, 10.68, 0.12], "O80": [8.31, 10.94, 4.29], "O83": [10.34, 9.16, 11.01], "O85": [10.62, 4.56, 5.34], "O86": [10.82, 6.44, 7.64], "O89": [9.53, 8.99, 7.7], "O91": [2.0, 7.41, 4.43], "O92": [8.85, 4.04, -0.09], "O94": [5.66, 5.2, 7.5], "O96": [3.5, 4.71, 0.62], "O97": [6.4, 8.26, 8.88], "O99": [8.4, 6.39, 10.08], "O102": [8.7, -0.07, 1.31], "Ti106": [10.76, 2.88, 11.33]}}, {"charge": "0", "unpaired_electrons": 2, "carriers": "some trapped elsewhere in the film", "lowest_of_the_charges_tried_at_fermi_levels": "above 4.17 eV", "formation_energy_in_r2scan_ev": 1.41, "bonds_of_the_added_Ti": "O at 1.81, O at 2.06, O at 2.18, O at 2.21, O at 2.67 Å", "shortest_new_or_shortened_unbridged_contacts_between_the_films_cations": ["Al9–La23 at 3.42 Å"], "atoms_with_most_spin": [{"atom": "Ti106", "spin": 1.41}, {"atom": "La29", "spin": 0.22, "from_the_added_atom_angstrom": 3.0, "bonds": "O at 2.32, O at 2.41, O at 2.52, O at 2.55, O at 2.61, O at 2.76 Å"}], "trapped_pairs": [{"what": "a pair of electrons", "mainly_on": [{"atom": "Al9", "share": 0.48, "from_the_added_atom_angstrom": 6.2, "bonds": "O at 1.78, O at 1.86, O at 1.90, La at 3.42 Å"}]}], "other_minima": [{"uncorrected_energy_over_this_in_hse06_ev": 0.61, "unpaired_electrons": 2, "carriers": "on or beside the defect"}, {"uncorrected_energy_over_this_in_hse06_ev": 0.86, "unpaired_electrons": 4}, {"uncorrected_energy_over_this_in_hse06_ev": 0.92, "unpaired_electrons": 4, "carriers": "some away from the defect"}, {"uncorrected_energy_over_this_in_hse06_ev": 0.96, "unpaired_electrons": 2, "carriers": "on or beside the defect"}], "unpaired_electrons_tried_in_either_method": [0, 2, 4], "starts": {"HSE06": 5, "r²SCAN": 26}, "largest_force_ev_per_angstrom": 0.028, "relaxed_positions_of_atoms_that_moved_over_0.15_angstrom": {"Al3": [4.35, 5.94, 1.03], "Al5": [9.47, 0.31, 2.91], "Al6": [6.09, 9.79, 8.15], "Al8": [9.37, 5.34, 4.61], "Al9": [7.28, 4.13, 7.97], "Al12": [5.74, 8.07, 10.44], "Al14": [11.76, 6.48, 3.34], "Al16": [7.23, 5.51, 10.79], "Al20": [9.78, -0.29, 10.99], "Al21": [2.55, 9.33, 10.15], "La23": [10.28, 4.46, 9.58], "La24": [2.53, 2.18, 0.45], "La25": [9.67, 9.04, 4.86], "La26": [9.58, 7.17, 0.97], "La27": [8.39, 2.08, 5.5], "La28": [1.29, 6.05, 11.5], "La29": [12.05, 3.13, 3.86], "La30": [8.28, 3.52, 2.04], "La31": [2.95, 5.46, 3.67], "La32": [8.18, 7.05, 7.63], "La33": [3.8, 0.88, 8.33], "La35": [6.59, 6.66, 3.77], "La36": [6.85, 1.65, 10.29], "La37": [4.1, 9.66, 1.46], "La39": [5.86, 10.3, 5.04], "La40": [1.25, 3.19, 7.37], "La41": [4.89, 3.14, 5.58], "La42": [11.46, 8.24, 9.06], "O44": [7.33, 10.48, 7.09], "O45": [4.71, 9.72, 7.09], "O47": [11.83, 7.59, 2.01], "O48": [9.88, 2.0, 3.15], "O49": [8.77, 6.83, 5.28], "O51": [6.68, 2.66, 7.15], "O52": [4.09, 8.58, 10.5], "O54": [11.81, 9.69, 5.72], "O55": [2.48, 3.26, 4.44], "O57": [4.6, 8.65, 3.76], "O58": [11.31, 0.66, 11.1], "O60": [3.16, 7.11, 1.56], "O61": [8.49, 6.36, 9.96], "O62": [12.73, 3.61, 11.55], "O65": [2.52, 9.83, 8.51], "O66": [8.01, 4.3, 4.32], "O68": [6.88, 4.04, 9.82], "O69": [0.8, 1.59, 2.17], "O70": [12.62, 1.42, 5.95], "O71": [11.24, 6.26, 10.68], "O72": [5.7, -0.04, 9.37], "O73": [1.16, 8.38, 10.58], "O74": [10.74, -0.85, 3.04], "O75": [5.51, 6.35, -0.34], "O77": [5.1, 5.44, 2.5], "O79": [2.41, 10.7, 0.09], "O80": [8.32, 10.95, 4.22], "O83": [10.32, 9.1, 11.03], "O84": [8.02, 8.42, 2.78], "O85": [10.68, 4.49, 5.47], "O86": [10.72, 6.24, 7.81], "O87": [10.12, 5.76, 3.06], "O89": [9.55, 8.95, 7.63], "O92": [9.61, 3.17, 0.19], "O94": [5.96, 5.42, 7.7], "O96": [3.34, 4.66, 0.35], "O97": [6.49, 8.28, 8.89], "O99": [7.84, 5.53, 12.43], "O101": [4.74, 5.54, 5.22], "O102": [8.68, -0.1, 1.29], "O104": [12.83, 5.15, 3.01], "O105": [6.38, 1.9, 4.13], "Ti106": [11.5, 2.49, 12.26]}}]}